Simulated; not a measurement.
{"formula": "La2Sn3", "space_group": "P4/mbm", "property": "relaxed structure and formation energy", "method": {"name": "r²SCAN", "program": "dft", "known_error": "On alloys and other crystals with few anions or none in our tests, it missed measured formation enthalpies by 0.05 eV per atom and volumes by 1.5% on average. Its competing phases and elements may have used any of our builds. Put on one zero, their energies agreed within 0.13 meV per atom in nine of ten, but about one magnetic run in fifty ended in another state."}, "notes": ["A learned potential took the relaxation's first steps, and DFT finished it. No distortion of lower symmetry was looked for, except any that an order of spins or orbitals brings, so the crystal may be unstable against one.", "The values with spin–orbit coupling rest on a further run, with no atom moved. All the others leave it out.", "The hull is built from a list of measured and predicted phases of these elements, in the same method. Most of those were relaxed by a learned potential and then loosely by DFT, which in a few left the potential's cell as it was.", "The states at the Fermi level are averaged over about 0.1 eV.", "A label such as Sn1 counts that element's sites, in the structure's order.", "The formation energy is relative to double hcp La and grey Sn.", "r²SCAN puts grey tin, the reference for Sn, about 0.1 eV per atom too far below white tin, the metal (against the real difference in Mehl et al., arXiv:2010.07168). So a metal's formation energy can be about 0.1 eV too high for each Sn atom, as our fit to measured intermetallics also finds, with a wide scatter. That changes its energy above the hull only where elemental Sn is a competing phase."], "values": {"formation_energy_eV_per_atom": -0.792, "energy_above_hull_meV_per_atom": 45, "cohesive_energy_eV_per_atom": 4.32, "band_gap_eV": 0.0, "states_at_fermi_level_per_eV_per_atom": 0.45, "unenhanced_sommerfeld_coefficient_mJ_per_K2_per_mol_of_atoms": 1.07, "density_g_per_cm3": 6.83, "volume_Å3_per_atom": 30.81, "magnetic_order": "none", "formation_energy_with_spin_orbit_eV_per_atom": -0.795, "band_gap_with_spin_orbit_eV": 0.0, "states_at_fermi_level_with_spin_orbit_per_eV_per_atom": 0.45, "dimensions_of_bonding": 3, "is_polar": false, "nearest_neighbours_Å": {"Sn–Sn": 2.87, "La–Sn": 3.25}, "neighbours": {"La": "10 Sn (2 at 3.25, 4 at 3.43 and 4 at 3.79 Å)", "Sn1": "4 Sn at 3.19 Å and 8 La at 3.79 Å", "Sn2": "3 Sn (1 at 2.87 and 2 at 3.19 Å) and 6 La (2 at 3.25 and 4 at 3.43 Å)"}, "lowest_mixture_of_other_formulas": [{"formula": "La3Sn5", "space_group": "Fdd2", "share_of_atoms": 0.533, "formation_energy_eV_per_atom": -0.801, "structure_is_by_analogy": true}, {"formula": "La3Sn4", "space_group": "Cmcm", "share_of_atoms": 0.467, "formation_energy_eV_per_atom": -0.861, "structure_is_from": "the Materials Project"}], "energy_above_that_mixture_meV_per_atom": 37}, "structure": {"cell": {"a": 8.089, "c": 4.709}, "sites": [["La", "4g", 0.1782, 0.6782, 0], ["Sn", "2b", 0, 0, 0.5], ["Sn", "4h", 0.3744, 0.8744, 0.5]], "relaxed_in": "r²SCAN", "before_relaxation": {"source": "a calculated one from the Alexandria database", "space_group": "P4/mbm", "cell": {"a": 8.087, "c": 4.704}, "sites": [["La", "4g", 0.1769, 0.6769, 0], ["Sn", "2b", 0, 0, 0.5], ["Sn", "4h", 0.3729, 0.8729, 0.5]]}}, "notes_on_the_results": {"notes": ["The crystal lies 45 meV per atom above another structure of this formula, one from the Materials Project in space group P-1. That structure has a formation energy of −0.837 eV per atom and 30.3 Å³ per atom, and is listed with 20 atoms in its primitive cell. On its own mesh of k-points, that structure's gap is zero in r²SCAN.", "No lower state came from starting with parallel spins."]}, "run_times": {"relaxation_and_ground_state": ["The learned potential PET-MAD, first guess at the structure, which DFT may not use (10 atoms): 9 s on 4 vCPUs (AMD EPYC).", "r²SCAN single point, 5 runs (10 atoms): from 8 s (108 k-points, light settings) to 20 s (300 k-points) on 4 vCPUs, summing to 72 s.", "r²SCAN relaxation (10 atoms, 128 k-points, 4 steps): 10 s on 16 vCPUs (AMD EPYC).", "r²SCAN single point with band energies (10 atoms, 160 k-points, bands at 93 k-points): 11 s on 16 vCPUs (Intel Xeon).", "r²SCAN single point with density of states (10 atoms, 54 k-points, 432-point k-mesh for the density of states): 17 s on 4 vCPUs (Intel Xeon).", "r²SCAN+SOC single point with density of states (10 atoms, 54 k-points, 432-point k-mesh for the density of states): 20 s on 16 vCPUs (AMD EPYC).", "Together these used 17 vCPU-minutes."]}}